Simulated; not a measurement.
{"formula": "VS2", "space_group": "Fmm2", "property": "band gap and magnetic moments under pressure", "method": {"name": "r²SCAN+rVV10, from cells of slightly less and more volume with the shape and atoms relaxed, at 0 K", "program": "dft", "known_error": "In our tests of r²SCAN on nine mostly stiff crystals without moments, the gap's dE/d ln V was on average 1.0 eV from the measured one and its dE/dP 7 meV per GPa, though a soft crystal's error per GPa can be many times that, and those tests say nothing of a magnet's slopes."}, "notes": ["Its molecules, chains or layers are only weakly bound to one another, so the modulus, and any slope per GPa, is rough.", "The remaining notes are on the crystal's structure and ground state.", "r²SCAN+rVV10 can choose the wrong magnetic order, or give one to a crystal that really has none."], "caution": "Some of these results are doubtful; see the notes after them.", "values": {"gap_slope_with_pressure_meV_per_GPa": -101, "gap_slope_with_log_volume_eV": 3.32, "least_direct_gap_slope_with_log_volume_eV": -0.66, "log_moment_slope_with_log_volume": 0.38, "hydrostatic_bulk_modulus_GPa": 33.0}, "structure": {"cell": {"a": 3.181, "b": 12.305, "c": 5.487}, "sites": [["V", "4a", 0, 0, 0], ["S", "8c", 0, 0.1203, 0.3336]], "relaxed_in": "r²SCAN+rVV10", "starting_structure": "a calculated one from the Open Quantum Materials Database"}, "ground_state": {"method": "r²SCAN+rVV10", "program": "dft", "energy_above_hull_meV_per_atom": 18, "band_gap_eV": 0.14, "magnetic_order": "antiferromagnetic"}, "notes_on_the_results": {"notes": ["With 1% less and more volume (steps of 0.01 in ln V), and the shape and atoms relaxed, in the same magnetic order, the pressure changes by +0.35 and −0.31 GPa, which is a bulk modulus of 33.0 GPa. Each 1% of volume changes a by 0.08%, b by 0.78% and c by 0.13%.", "The r²SCAN+rVV10 gap changes by −34 meV when squeezed and by +32 meV when stretched, so dE/d ln V is 3.32 eV and dE/dP is −100.6 meV per GPa.", "The least direct gap changes by +7 meV when squeezed and by −7 meV when stretched, so its dE/d ln V is −0.66 eV and its dE/dP is 20.1 meV per GPa.", "The integral of the spin density's size, which is 0.45 μB per atom, changes by −0.39% when squeezed and by +0.36% when stretched, so d ln m/d ln V is 0.38.", "Its elastic constants didn't settle whether the structure is mechanically stable, and these results are for it with its symmetry kept.", "A slope of under 1 eV in the volume is within the method's error, so even its sign is unsure.", "The remaining notes are on the crystal's structure and ground state.", "The crystal's relaxation moved far from the starting structure.", "Calculated moments can open a gap as narrow as this crystal's in one that is really a metal, as r²SCAN's do in TaSe₂, though a real gap may also be wider."]}, "run_times": {"this_property": ["r²SCAN+rVV10 relaxation in a fixed cell, 6 runs (6 atoms, 432 k-points, spin-polarised): from 7 s to 15 s (both of those: 1 step) on 16 vCPUs (AMD EPYC), summing to 66 s.", "r²SCAN+rVV10 single point with band energies, 3 runs (6 atoms, 432 k-points, bands at 244 k-points, spin-polarised): 9 to 22 s each on 16 vCPUs (AMD EPYC), summing to 47 s.", "Together these used 30 vCPU-minutes."]}}